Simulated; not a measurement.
{"formula": "CrPd2Cu2", "space_group": "C2/m", "property": "orbital make-up of the electronic states", "method": {"name": "r²SCAN, with Löwdin's projections of the states", "program": "our DFT code", "known_error": "In our tests on 61 crystals, our DFT code and VASP agreed within 0.05 eV on a centre and 1 point on a share nine times in ten, but another choice of orbitals often changes a share by 10 to 60% of itself, and typically moves a centre by 0.1 eV, or by 0.3 for an early metal's d and 0.7 for a metal's p."}, "notes": ["Our DFT code projects the states on free atoms' orbitals, made orthogonal by Löwdin's method, and our own script averages over energy, so counts and shares are approximate.", "A shell's centre is the mean energy of the middle 80% of its filled states, over all its element's atoms, and its marks are the means around their 10% and 90% points. Its count includes its share of the bonds, so a formally empty shell has one too.", "Energies are from the Fermi level, and states are counted down to −12 eV, or −17 for Cr 3d. A shell may have gaps between its marks, so its centre is a mean and needn't be a level. Weight in a distant band can pull a mark far out, and the centre too.", "Densities of states are of both spins, and are converged to about 5%, except beside narrow peaks and in dips. Those at the Fermi level are averaged over about 0.1 eV, so beside a steep edge they take in its tail.", "The rest of the states lies in shells that aren't named, such as most elements' outer s, or in no orbital, as between the atoms. Most metals' empty p shells aren't projected on, so their neighbours' counts and shares take in part of that weight.", "The remaining notes are on the crystal's structure and ground state.", "r²SCAN puts the magnetic metals Cr, Fe and Co too low in energy beside many of their compounds, so one that has been made can seem unstable, most of all where that element is among its competing phases.", "r²SCAN can give a metal moments that are too large, or that the real one lacks, and can choose the wrong order."], "caution": "The crystal's structure or ground state is in some doubt; see the notes after the results.", "structure": {"cell": {"a": 8.373, "b": 3.793, "c": 5.952, "beta": 134.15}, "sites": [["Cr", "2a", 0, 0, 0], ["Pd", "4i", 0.409, 0, 0.2037], ["Cu", "4i", 0.1954, 0, 0.5944]], "relaxed_in": "r²SCAN", "starting_structure": "a calculated one from the Alexandria database"}, "values": {"filled_shells": {"Cr 3d": {"electrons_per_atom": 4.9, "centre_eV": -1.84, "lower_mark_eV": -4.5, "upper_mark_eV": -0.4}, "Pd 4d": {"electrons_per_atom": 9.4, "centre_eV": -3.11, "lower_mark_eV": -4.9, "upper_mark_eV": -1.1}, "Cu 3d": {"electrons_per_atom": 9.8, "centre_eV": -2.61, "lower_mark_eV": -4.2, "upper_mark_eV": -1.4}}, "states_at_the_fermi_level_per_eV_per_atom": 0.41, "mean_states_per_eV_per_atom_in_ranges_from_the_fermi_level": {"−1.5 to 0 eV": 1.16, "−0.3 to 0 eV": 0.52, "0 to 0.3 eV": 0.41, "0 to 1.5 eV": 0.4}, "shares_at_the_fermi_level_percent": {"Cr 3d": 31, "Pd 4d": 27, "Cu 3d": 11, "the rest": 31}, "states_at_the_fermi_level_per_eV_per_atom_of_its_element": {"Cr 3d": 0.65, "Pd 4d": 0.28, "Cu 3d": 0.11}}, "ground_state": {"method": "r²SCAN", "program": "our DFT code", "energy_above_hull_meV_per_atom": 41, "magnetic_order": "antiferromagnetic"}, "notes_on_the_results": {"notes": ["Within 1.5 eV of the Fermi level the density of states, per eV and atom and averaged over about 0.1 eV, is highest (1.79) at the lower end of that range. Within 1.5 eV of the Fermi level it is lowest (0.36) at +0.90 eV.", "The remaining notes are on the crystal's structure and ground state.", "A non-collinear magnetic order, of which none was calculated, is likely to be lower."]}, "run_times": {"this_property": ["Our DFT code, r²SCAN single point with density of states (20 atoms, 7×7×7 k-mesh, 12×12×12 k-mesh for the density of states, spin-polarised): 2.3 min on 16 vCPUs (AMD EPYC)."]}}